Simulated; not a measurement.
{"formula": "ScAuZn", "space_group": "P-62m", "property": "plasma frequency and Fermi velocity", "method": {"name": "r²SCAN", "program": "The DFT code and BoltzTraP2 26.3.1", "known_error": "In our tests on 28 metals, its plasma frequencies missed the measured ones by 13% in the median and were mostly too high, most of all in the magnets Fe and FeSn, at 1.7 and 2.6 times the measured."}, "notes": ["BoltzTraP2 interpolated the bands from 1755 irreducible k-points. The sums over the Fermi surface are at 300 K, without spin–orbit coupling. The plasma frequency is Drude's, unscreened. All electrons are taken to have one mean free path λ, which isn't calculated. Correlations that make electrons heavier are left out."], "caution": "The crystal's structure or ground state is in some doubt; see the notes after the results.", "values": {"plasma_frequency_eV": 3.84, "rms_fermi_velocity_1e5_m_per_s": 3.43, "resistivity_times_mean_free_path_1e-16_ohm_m2": 15.4, "lowest_plasma_frequency_eV": 2.95, "highest_plasma_frequency_eV": 5.17, "resistivity_times_mean_free_path_along_best_axis_1e-16_ohm_m2": 8.27, "resistivity_times_mean_free_path_along_worst_axis_1e-16_ohm_m2": 27.1}, "structure": {"cell": {"a": 7.301, "c": 3.519}, "sites": [["Sc", "3f", 0.3987, 0, 0], ["Au", "1a", 0, 0, 0], ["Au", "2d", "1/3", "2/3", 0.5], ["Zn", "3g", 0.7294, 0, 0.5]], "relaxed_in": "r²SCAN", "starting_structure": "a calculated one from the Open Quantum Materials Database"}, "ground_state": {"method": "r²SCAN", "program": "dft", "energy_above_hull_meV_per_atom": 0, "magnetic_order": "none"}, "notes_on_the_results": {"notes": ["The plasma frequency is 2.95 eV in the ab plane and 5.17 along c, with a root mean square of 3.84. On their own k-mesh, these sums have 0.86 states per eV and atom at the Fermi level.", "The resistivity times λ is 27.1 × 10⁻¹⁶ Ω m² in the ab plane and 8.27 along c, with a harmonic mean of 15.4.", "The remaining notes are on the crystal's structure and ground state.", "Spin–orbit coupling takes the ground state's density of states at the Fermi level from 0.78 to 0.62 per eV per atom. So large a change may come from a sharp peak, and is then unreliable."]}, "run_times": {"this_property": ["r²SCAN single point with band energies, 2 runs (9 atoms, 396 k-points): 19 s (bands at 56 k-points) and 27 s (bands at 120 k-points) on 4 vCPUs (AMD EPYC).", "r²SCAN single point with band energies, 8 runs (9 atoms, 396 k-points): from 15 s (bands at 294 k-points) to 30 s (bands at 877 k-points) on 16 vCPUs (AMD EPYC), summing to 2.8 min.", "BoltzTraP2, band interpolation and Boltzmann transport, 5 runs (9 atoms, 6 bands): from 6 s (56 irreducible k-points) to 26 s (1,755 irreducible k-points) on 4 vCPUs (AMD EPYC), summing to 58 s.", "Together these used 51 vCPU-minutes."]}}